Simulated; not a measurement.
{"formula": "Bi(SO3)F", "space_group": "P2_1/m", "property": "band gap under pressure", "method": {"name": "r²SCAN, from cells of slightly less and more volume with the shape and atoms relaxed, at 0 K", "program": "dft", "known_error": "In our tests of r²SCAN on nine mostly stiff crystals without moments, the gap's dE/d ln V was on average 1.0 eV from the measured one and its dE/dP 7 meV per GPa, though a soft crystal's error per GPa can be many times that."}, "notes": ["The slopes leave out spin–orbit coupling, which can change them.", "The remaining notes are on the crystal's structure and ground state.", "With spin–orbit coupling a gap in r²SCAN is usually too narrow, so it needn't be nearer the real one than the gap without."], "caution": "Some of these results are doubtful; see the notes after them.", "values": {"gap_slope_with_pressure_meV_per_GPa": null, "gap_slope_with_log_volume_eV": null, "least_direct_gap_slope_with_log_volume_eV": null, "hydrostatic_bulk_modulus_GPa": 27.2}, "structure": {"cell": {"a": 4.555, "b": 7.05, "c": 6.488, "beta": 89.46}, "sites": [["Bi", "2e", 0.0908, 0.25, 0.1566], ["S", "2e", 0.8598, 0.25, 0.6674], ["O", "2e", 0.1033, 0.25, 0.5039], ["O", "4f", 0.0569, 0.5838, 0.1866], ["F", "2e", 0.6208, 0.25, 0.1953]], "relaxed_in": "r²SCAN", "starting_structure": "a calculated one, made by putting other elements into a structure from the Materials Project or the Crystallography Open Database and relaxing it with the learned potential PET-OMat"}, "ground_state": {"method": "r²SCAN", "program": "dft", "energy_above_hull_meV_per_atom": 105, "band_gap_eV": 3.83, "band_gap_with_spin_orbit_eV": 2.76, "magnetic_order": "none"}, "notes_on_the_results": {"notes": ["With 2% less and more volume (steps of 0.02 in ln V), and the shape and atoms relaxed, the pressure changes by +0.46 and −0.63 GPa, which is a bulk modulus of 27.2 GPa. Each 1% of volume changes a by 0.53%, b by 0.17% and c by 0.29%, and the angles too.", "The r²SCAN gap changes by +68 meV when squeezed and by −48 meV when stretched. Those make no single slope. The squeezed side alone gives a dE/d ln V of −3.42 eV and the stretched side −2.41, and neither counts as a result.", "The least direct gap changes by +55 meV when squeezed and by −42 meV when stretched. Those make no single slope. The squeezed side alone gives a dE/d ln V of −2.73 eV and the stretched side −2.08, and neither counts as a result.", "In this method a strain lowers the structure's energy, so it is mechanically unstable, and these results are for it with its symmetry kept.", "The remaining notes are on the crystal's structure and ground state.", "Without spin–orbit coupling, a wide gap in r²SCAN of an oxide of Bi is typically within about 10% of the measured edge of absorption."]}, "run_times": {"this_property": ["r²SCAN relaxation in a fixed cell, 9 runs (12 atoms, 200 k-points): from 7 s (1 step) to 25 s (7 steps) on 16 vCPUs (AMD EPYC), summing to 2.9 min.", "r²SCAN single point with band energies, 3 runs (12 atoms, 48 k-points, bands at 71 k-points): 16 to 18 s each on 4 vCPUs (AMD EPYC), summing to 51 s.", "Together these used 49 vCPU-minutes."]}}